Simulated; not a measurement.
{"formula": "Ba3Pd2In9", "space_group": "Immm", "property": "orbital make-up of the electronic states", "method": {"name": "r²SCAN, with Löwdin's projections of the states", "program": "our DFT code", "known_error": "In our tests on 61 crystals, our DFT code and VASP agreed within 0.05 eV on a centre and 1 point on a share nine times in ten, but another choice of orbitals often changes a share by 10 to 60% of itself, and typically moves a centre by 0.1 eV, or by 0.3 for an early metal's d and 0.7 for a metal's p."}, "notes": ["Our DFT code projects the states on free atoms' orbitals, made orthogonal by Löwdin's method, and our own script averages over energy, so counts and shares are approximate.", "A shell's centre is the mean energy of the middle 80% of its filled states, over all its element's atoms, and its marks are the means around their 10% and 90% points. Its count includes its share of the bonds, so a formally empty shell has one too.", "Energies are from the Fermi level, and states are counted down to −12 eV, or −17 for Ba 5p, In 5s and In 5p. A shell may have gaps between its marks, so its centre is a mean and needn't be a level. Weight in a distant band can pull a mark far out, and the centre too.", "Densities of states are of both spins, and are converged to about 5%, except beside narrow peaks and in dips. Those at the Fermi level are averaged over about 0.1 eV, so beside a steep edge they take in its tail.", "The rest of the states lies in shells that aren't named, such as most elements' outer s, or in no orbital, as between the atoms. Most metals' empty p shells aren't projected on, so their neighbours' counts and shares take in part of that weight.", "The empty d shell of Ba is projected on for the shares, and not for the counts.", "The d shell of Ba is wide enough to take in part of the neighbours' states, so its weight at the Fermi level can be too high.", "These states are calculated without spin–orbit coupling, which would split Ba 5p and In 5p."], "values": {"filled_shells": {"Ba 5p": {"electrons_per_atom": 5.9, "centre_eV": -13.82, "lower_mark_eV": -14.1, "upper_mark_eV": -13.1}, "Pd 4d": {"electrons_per_atom": 9.4, "centre_eV": -2.76, "lower_mark_eV": -3.8, "upper_mark_eV": -1.8}, "In 5s": {"electrons_per_atom": 1.2, "centre_eV": -5.57, "lower_mark_eV": -7.9, "upper_mark_eV": -1.9}, "In 5p": {"electrons_per_atom": 2.3, "centre_eV": -2.58, "lower_mark_eV": -7.4, "upper_mark_eV": -0.5}}, "states_at_the_fermi_level_per_eV_per_atom": 0.42, "mean_states_per_eV_per_atom_in_ranges_from_the_fermi_level": {"−1.5 to 0 eV": 0.52, "−0.3 to 0 eV": 0.39, "0 to 0.3 eV": 0.48, "0 to 1.5 eV": 0.4}, "shares_at_the_fermi_level_percent": {"In 5p": 54, "Ba 5d": 26, "In 5s": 8, "Pd 4d": 7, "the rest": 5}, "states_at_the_fermi_level_per_eV_per_atom_of_its_element": {"Ba 5d": 0.51, "Pd 4d": 0.21, "In 5s": 0.051, "In 5p": 0.35}}, "structure": {"cell": {"a": 4.88, "b": 11.347, "c": 13.944}, "sites": [["Ba", "2a", 0, 0, 0], ["Ba", "4i", 0, 0, 0.3136], ["Pd", "4h", 0, 0.2263, 0.5], ["In", "2d", 0.5, 0, 0.5], ["In", "8l", 0, 0.281, 0.1196], ["In", "8l", 0, 0.3587, 0.3337]], "relaxed_in": "r²SCAN", "starting_structure": "a calculated one from the Alexandria database"}, "ground_state": {"method": "r²SCAN", "program": "our DFT code", "energy_above_hull_meV_per_atom": 66, "magnetic_order": "none"}, "notes_on_the_results": {"notes": ["Within 1.5 eV of the Fermi level the density of states, per eV and atom and averaged over about 0.1 eV, is highest (0.61) at −0.85 eV. Within 1.5 eV of the Fermi level it is lowest (0.29) at +1.45 eV."]}, "run_times": {"this_property": ["Our DFT code, r²SCAN single point with density of states, 2 runs (14 atoms, 8×8×8 k-mesh, 15×15×15 k-mesh for the density of states): 98 s to 2.5 min each on 16 vCPUs (AMD EPYC).", "Of these, the runs added for the analysis of the shells (methods run: r²SCAN) used 26 vCPU-minutes.", "Of these, the runs added for the analysis of the Fermi level (methods run: r²SCAN) used 41 vCPU-minutes.", "A calculation may also rest on runs that weren't added for it."]}}